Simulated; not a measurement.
{"formula": "Ba2InSnTe5", "space_group": "Cmc2_1", "property": "electric field gradients and quadrupole couplings", "method": {"name": "r²SCAN+rVV10", "program": "dft", "known_error": "In our tests on 74 crystals, 83 quadrupole couplings of various elements lay typically 10% from the measured ones, and within 25% four times in five, though small ones can be far off."}, "notes": ["The gradients are for atoms at rest. Vzz is the tensor's principal value of largest size. A coupling is the size of eQVzz/h, for the isotope's tabulated quadrupole moment Q (Stone, IAEA, INDC(NDS)-0833, 2021). A site's number counts its element's sites in the structure's order.", "Spin–orbit coupling is left out, which can move the gradients at and beside In, Sn and Te. In our tests it moved some heavy elements' by next to nothing, and Bi's in Bi₂Se₃ by over half."], "caution": "Some of these results are doubtful; see the notes after them.", "structure": {"cell": {"a": 4.611, "b": 20.685, "c": 13.63}, "sites": [["Ba", "4a", 0, 0.1121, 0], ["Ba", "4a", 0, 0.1247, 0.3783], ["In", "4a", 0, 0.432, 0.238], ["Sn", "4a", 0, 0.2229, 0.6624], ["Te", "4a", 0, 0.0488, 0.6234], ["Te", "4a", 0, 0.2804, 0.0161], ["Te", "4a", 0, 0.303, 0.3173], ["Te", "4a", 0, 0.36, 0.6865], ["Te", "4a", 0, 0.5002, 0.412]], "relaxed_in": "r²SCAN+rVV10", "starting_structure": "a calculated one from the Alexandria database"}, "values": {"sites": {"Ba1": {"Vzz_1e21_V_per_m2": 5.6, "asymmetry": 0.91, "isotope": "137Ba", "quadrupole_coupling_size_MHz": 31.9, "highest_NQR_line_MHz": 18.0}, "Ba2": {"Vzz_1e21_V_per_m2": 4.17, "asymmetry": 0.64, "isotope": "137Ba", "quadrupole_coupling_size_MHz": 23.8, "highest_NQR_line_MHz": 12.7}, "In": {"Vzz_1e21_V_per_m2": 6.21, "asymmetry": 0.55, "Vzz_axis": "towards a neighbouring Te", "isotope": "115In", "quadrupole_coupling_size_MHz": 116, "highest_NQR_line_MHz": 18.8}, "Sn": {"Vzz_1e21_V_per_m2": -6.33, "asymmetry": 0.15}, "Te1": {"Vzz_1e21_V_per_m2": -33.2, "asymmetry": 0.84}, "Te2": {"Vzz_1e21_V_per_m2": -33.8, "asymmetry": 0.59}, "Te3": {"Vzz_1e21_V_per_m2": -19.1, "asymmetry": 0.47}, "Te4": {"Vzz_1e21_V_per_m2": 38.4, "asymmetry": 0.15}, "Te5": {"Vzz_1e21_V_per_m2": 35.0, "asymmetry": 0.03}}}, "ground_state": {"method": "r²SCAN+rVV10", "program": "dft", "energy_above_hull_meV_per_atom": 20, "magnetic_order": "none"}, "notes_on_the_results": {"notes": ["By Löwdin's projections, In's p orbital along the axis of Vzz holds 0.55 electrons, and the two across it 0.61 each on average. These counts move charge from anions to cations, so they compare only between sites with like neighbours, and to about 0.03 electron. In our tests an imbalance of under 0.2 electron followed the gradient poorly.", "At Ba1, Ba2, Sn, Te1, Te2, Te3, Te4 and Te5, a coarser mesh of k-points may change the gradient by up to a quarter, or by 0.04 × 10²¹ V/m² where it is small.", "Where the asymmetry is near 1, Vzz's sign and axis say little."]}, "run_times": {"this_property": ["r²SCAN+rVV10 single point with electric field gradients, 2 runs (18 atoms): 77 s (144 k-points) and 1.7 min (375 k-points) on 16 vCPUs (Intel Xeon).", "r²SCAN+rVV10 single point (18 atoms, 144 k-points): 2.4 min on 16 vCPUs (Intel Xeon).", "Together these used 87 vCPU-minutes."]}}